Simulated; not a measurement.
{"fragment": "CH3OH", "formula": "CH4O", "face": "CsCl-type RuSi(110)", "about": "Part of a network of reactions for the thermal atomic layer deposition of RuSi on itself. The slab was cut from the crystal at rev-vdW-DF2's lattice (a = 2.931 Å), and is 6.3 Å thick, with its lowest 50% of atoms held and Ru and Si outermost. In rev-vdW-DF2 it had the lowest surface energy of 8 endings of 5 low-index faces that aren't polar, each in its smallest cell, at chemical potentials midway between those of the film's equilibria with its two neighbouring solids. In rev-vdW-DF2's tests of this slab with Cl, CO and an adatom, a finer k-mesh than the energies' moved an energy of adsorption by up to 0.03 eV (1.5%), a wider cell (where the site was the same) by 0.02 eV (1.1%), and more held layers by 0.04 eV (2.2%), where the percentages are of those energies' mean size. The film is taken to be this form of the crystal, though it may grow in another, or be amorphous.", "method": "Plane-wave PAW DFT. rev-vdW-DF2 made the structures and vibrations, from starts that learned potentials proposed, and r²SCAN+rVV10, optB88-vdW and RPBE are single points on those structures. optB88-vdW is close kin to rev-vdW-DF2, so their agreement shows little, and RPBE has no dispersion, so it binds large fragments too weakly. A star marks what is adsorbed. Each fragment is alone in its cell on a clean face, where a film that grows is crowded and rough. Energies are electronic, with no zero-point energy unless they say so. The slab is Ru32Si32, with its lowest 32 atoms held, in a cell of 0.97 nm² by 22.5 Å, with a dipole correction. Its k-mesh is 2×2 shifted for structures and 3×3 for energies, which are extrapolated from a Gaussian smearing of 0.2 eV. Each energy had a search for lower electronic states. rev-vdW-DF2's also tested for a magnet, and the other methods have spin only where it found one. Free molecules and solids were relaxed in rev-vdW-DF2 too, in cells and meshes of their own, and each method has one cutoff for them and the slab. Atoms count as bonded within 1.22 times the sum of their covalent radii plus 0.1 Å, and hollows of different stacking aren't told apart. Wavenumbers are with the slab held still, so by the reduced mass the stretch of a bond to one of its atoms is too low, by up to about half where that atom is much the lighter.", "search": "The learned potential PET-MAD relaxed 40 starts, which were made by docking it at random sites. It then tried 16 changes to the lowest. Another learned potential relaxed 96 more starts. DFT relaxed 5 of the proposed structures.", "known_errors": ["Against 9 binding energies of H, O and small molecules on Ru, Rh and Ir, derived from measurements, the mean absolute error was 0.33 eV (29% of the mean size) in rev-vdW-DF2, 0.49 (43%) in r²SCAN+rVV10, 0.33 (29%) in optB88-vdW and 0.29 (25%) in RPBE. In rev-vdW-DF2, all of them were too strong. RPBE's error is mostly that of NH₃ and two alkanes, which it binds too weakly or not at all. In rev-vdW-DF2, 7 differences between them of over 0.2 eV (0.61 on average) were 25% off, and 100% had the right sign. So rev-vdW-DF2 missed our pass mark (0.2 eV and 25%, with differences under 50% off and 85% right in sign). Trends between faces are barely tested. No measured case had a halogen, a precursor or a large ligand, or was on Mo or a compound.", "A random 75 early fragments were searched again, about three times as hard and from another seed. In rev-vdW-DF2 that found a state over 0.1 eV lower (3% of a mean formation energy) in 6 of them, by at most 0.8 eV. The larger ones among them had had about 50 to 65 starts on PET-MAD, where later ones have 112."], "adsorption_energy_eV": {"reaction": "CH3OH(g) → CH3OH*", "rev-vdW-DF2": -0.59, "r²SCAN+rVV10": -0.71, "optB88-vdW": -0.61, "RPBE": -0.02, "range": "0.69 eV, 143% of their mean size (0.12 eV without RPBE)", "signs": "too near zero to tell"}, "formation_energy_eV": {"reaction": "CH4(g) + H2O(g) → CH3OH* + H2(g)", "rev-vdW-DF2": 0.59, "r²SCAN+rVV10": 0.57, "optB88-vdW": 0.54, "RPBE": 1.26, "range": "0.72 eV, 97% of their mean size (0.05 eV without RPBE)", "signs": "agree"}, "desorption": {"about": "Whole, by detailed balance with an ideal gas, assuming that every collision sticks with no barrier, on 15 sites a nm². It may react sooner. The adsorbate's atoms vibrate harmonically on a rigid slab, with imaginary modes and those under 50 cm⁻¹ raised to that, which understates the entropy of what is loosely bound.", "°C": [200, 300, 400], "rev-vdW-DF2_zero_point_change_on_adsorbing_eV": 0.05, "free_energy_of_adsorption_at_10_Pa_eV": {"rev-vdW-DF2": [0.6, 0.83, 1.06], "r²SCAN+rVV10": [0.48, 0.71, 0.94], "optB88-vdW": [0.58, 0.81, 1.04]}, "log10_rate_constant_per_s": {"rev-vdW-DF2": [10.5, 11.4, 12.0], "r²SCAN+rVV10": [9.2, 10.4, 11.1], "optB88-vdW": [10.3, 11.3, 11.9], "range": [1.3, 1.0, 0.9]}, "unbound_at_this_structure_or_too_weakly_bound_for_a_rate_in": ["RPBE"]}, "in_rev-vdW-DF2": {"bonded": "O to 1 Ru", "bonds_to_the_slab_Å": {"O5–Ru(s)": [2.31]}, "own_bonds_Å": {"C1–H2": 1.1, "C1–H3": 1.1, "C1–H4": 1.1, "C1–O5": 1.45, "O5–H6": 0.98}, "bader_charge_e": 0.03, "bader_charges_e": {"C1": 0.45, "H2": 0.02, "H3": 0.04, "H4": 0.02, "O5": -1.06, "H6": 0.55}, "work_function_eV": {"clean": 5.14, "with_it": 4.35}, "d_band_centre_of_the_bonded_atoms_when_clean_eV": -1.33, "largest_move_of_a_slab_atom_Å": 0.09, "wavenumbers_cm-1": "30 74 94 162 188 247 504 965 1046 1131 1303 1413 1435 1445 2930 3007 3048 3545", "structure_Å": "C1 0.00 0.00 3.14; H2 -1.00 0.38 2.90; H3 0.74 0.80 2.99; H4 0.04 -0.36 4.18; O5 0.38 -1.08 2.25; H6 -0.24 -1.82 2.36; Ru(s) 0.38 -0.86 -0.06"}, "run_times": ["a search for a fragment's poses with the learned potential PET-MAD (70 atoms): 169 s on 16 vCPUs (AMD EPYC).", "relaxations with a learned potential, and not DFT (70 atoms): 5 s on one shared H100.", "rev-vdW-DF2 relaxation of a slab, 6 runs (64 to 70 atoms): 22 to 192 s each on 16 vCPUs (AMD EPYC).", "rev-vdW-DF2 single point on a slab, with a search for lower electronic states, 3 runs (64 to 70 atoms): 13 to 257 s each on 16 vCPUs (AMD EPYC).", "r²SCAN+rVV10 single point on a slab, with a search for lower electronic states, 2 runs (64 to 70 atoms): 57 to 142 s each on 16 vCPUs (AMD EPYC).", "optB88-vdW single point on a slab, with a search for lower electronic states, 2 runs (64 to 70 atoms): 25 to 74 s each on 16 vCPUs (AMD EPYC).", "RPBE single point on a slab, with a search for lower electronic states, 2 runs (64 to 70 atoms): 15 to 38 s each on 16 vCPUs (AMD EPYC).", "rev-vdW-DF2 force constants of an adsorbate by finite differences in the DFT code (70 atoms): 483 s on 16 vCPUs (AMD EPYC)."]}